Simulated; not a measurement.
{"formula": "C3H3InO6", "space_group": "P6_3", "property": "spin–orbit splittings at the band edges", "method": {"name": "r²SCAN with spin–orbit coupling", "program": "dft", "known_error": "In our tests on 11 semiconductors with no atom heavier than tellurium, r²SCAN's split-off energies were typically 5% under the measured ones (in Carrier and Wei, arXiv:cond-mat/0403409), while its gaps are usually too narrow, and its spin splittings have had only one test against measurement (Sakano et al., arXiv:1205.3005)."}, "notes": ["The bands, and so the gap, were made self-consistent with spin–orbit coupling, with no atom moved.", "The remaining notes are on the crystal's structure and ground state.", "The gap in r²SCAN+rVV10 is typically 20 to 30% too narrow, by our tests."], "structure": {"cell": {"a": 12.521, "c": 6.734}, "sites": [["In", "6c", 0.0199, 0.3458, 0], ["H", "6c", -0.0148, 0.1419, 0.6744], ["H", "6c", 0.2039, 0.6971, 0.788], ["H", "6c", 0.2197, 0.5382, 0.268], ["C", "6c", 0.0802, 0.2182, 0.6601], ["C", "6c", 0.1251, 0.6066, 0.8239], ["C", "6c", 0.2243, 0.7639, 0.2827], ["O", "6c", 0.0196, 0.5775, 0.7601], ["O", "6c", 0.0477, 0.8485, 0.5531], ["O", "6c", 0.1124, 0.3187, 0.7478], ["O", "6c", 0.1469, 0.5374, 0.9313], ["O", "6c", 0.1555, 0.6815, 0.4043], ["O", "6c", 0.1736, 0.3647, 0.1812]], "relaxed_in": "r²SCAN+rVV10", "starting_structure": "a measured one from the Crystallography Open Database"}, "values": {"r²SCAN_gap_without_the_coupling_eV": 5.49, "r²SCAN_gap_with_the_coupling_eV": 5.49, "valence_top_at": "Γ", "conduction_bottom_at": "Γ", "valence_spin_splitting_meV": 0, "valence_spin_splitting_coefficient_α_eV_Å": "under 0.05", "conduction_spin_splitting_meV": 0, "conduction_spin_splitting_coefficient_α_eV_Å": "under 0.05"}, "ground_state": {"method": "r²SCAN+rVV10", "program": "dft", "energy_above_hull_meV_per_atom": 130, "magnetic_order": "none"}, "notes_on_the_results": {"notes": ["Without the coupling, neither edge is a threefold level that lies clear of the other bands, so no split-off energy is given.", "Spins at the valence edge: the band's two branches lie within 1 meV of each other. Near Γ they have no splitting that is linear in k, or one with a coefficient under 0.05 eV Å. The fit gives about 0.008, which is too small to be resolved here.", "Spins at the conduction edge: the band's two branches lie within 1 meV of each other. Near Γ they have no splitting that is linear in k, or one with a coefficient under 0.05 eV Å. The fit gives about 0.010, which is too small to be resolved here."]}, "run_times": {"this_property": ["r²SCAN single point, 2 runs (78 atoms): 17 s (16 k-points) and 25 s (54 k-points) on 16 vCPUs.", "r²SCAN single point with band energies, 2 runs (78 atoms, 16 k-points): 13 s (bands at 3 k-points) and 29 s (bands at 28 k-points) on 16 vCPUs (AMD EPYC).", "r²SCAN+SOC single point with band energies (78 atoms, 16 k-points, with a search for the band edges over many further k-points): 6.1 min on 16 vCPUs (Intel Xeon).", "Together these used 2.0 vCPU-hours."]}}